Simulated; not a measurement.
{"formula": "Cs2NbBr2Cl4", "space_group": "I4/mmm", "property": "relaxed structure and formation energy", "method": {"name": "r²SCAN+rVV10", "program": "dft"}, "notes": ["A learned potential took the relaxation's first steps, and DFT finished it. No distortion of lower symmetry was looked for, except any that an order of spins or orbitals brings, so the crystal may be unstable against one.", "The hull is built from a list of measured and predicted phases of these elements, in the same method. Most of those were relaxed by a learned potential and then loosely by DFT, which in a few left the potential's cell as it was.", "In our tests the cohesive energies of 22 transition metals missed by 0.4 eV per atom on average, and a compound carries its elements' errors in proportion.", "The formation energy is relative to bcc Cs, bcc Nb, solid Br₂ and Cl₂ molecules.", "Our list of phases has no other structure of this formula, so none was compared.", "Without a U, the gap in r²SCAN+rVV10 of a compound with moments on an open d shell can be several times too narrow.", "r²SCAN+rVV10 can choose the wrong magnetic order, or give one to a crystal that really has none."], "caution": "Some of these results are doubtful; see the notes after them.", "structure": {"cell": {"a": 7.375, "c": 10.356}, "sites": [["Cs", "4d", 0, 0.5, 0.25], ["Nb", "2a", 0, 0, 0], ["Br", "4e", 0, 0, 0.2511], ["Cl", "8h", 0.2318, 0.2318, 0]], "relaxed_in": "r²SCAN+rVV10", "before_relaxation": {"source": "a calculated one from the Alexandria database", "space_group": "I4/mmm", "cell": {"a": 7.665, "c": 10.837}, "sites": [["Cs", "4d", 0, 0.5, 0.25], ["Nb", "2a", 0, 0, 0], ["Br", "4e", 0, 0, 0.2419], ["Cl", "8h", 0.2246, 0.2246, 0]]}}, "values": {"formation_energy_eV_per_atom": -1.902, "energy_above_hull_meV_per_atom": 0, "cohesive_energy_eV_per_atom": 3.74, "band_gap_eV": 0.24, "gap_is_direct": false, "least_direct_gap_eV": 0.26, "density_g_per_cm3": 3.89, "volume_Å3_per_atom": 31.29, "magnetic_order": "ferromagnetic", "kind_of_order_is_decided_in_this_method": false, "net_moment_μB_per_formula_unit": 1.0, "dimensions_of_bonding": 3, "is_polar": false, "nearest_neighbours_Å": {"Nb–Cl": 2.42, "Nb–Br": 2.6, "Cs–Cl": 3.68}, "neighbours": {"Cs": "8 Cl at 3.68 Å and 4 Br at 3.69 Å [CsCl₈Br₄ cuboctahedron]", "Nb": "4 Cl at 2.42 Å and 2 Br at 2.60 Å [NbCl₄Br₂ octahedron]", "Br": "1 Nb at 2.60 Å and 4 Cs at 3.69 Å", "Cl": "1 Nb at 2.42 Å and 4 Cs at 3.68 Å"}, "lowest_mixture_of_other_formulas": [{"formula": "Cs2NbCl6", "space_group": "I4/mmm", "share_of_atoms": 0.667, "formation_energy_eV_per_atom": -2.057, "structure_is_by_analogy": true}, {"formula": "Cs2NbBr6", "space_group": "Fm-3m", "share_of_atoms": 0.333, "formation_energy_eV_per_atom": -1.593, "structure_is_from": "Alexandria"}], "energy_above_that_mixture_meV_per_atom": 0}, "notes_on_the_results": {"notes": ["The magnetic order is undecided, since the lowest states are too close to rank with confidence.", "A distortion to a lower symmetry strains the crystal by up to 0.3% and shifts atoms by up to 0.02 Å, which is averaged out in the structure that is given.", "The band gap is indirect, from the zone-boundary point k = (0, 0, 1) to Γ. Both edges of the gap belong to the majority spin. The least direct gap within one spin lies at the zone-boundary point k = (0, 0, 1). Here k is in the reciprocal axes of the conventional cell."], "on_the_method": {"known_error": "On compounds with a large volume per atom in our tests, it missed measured formation enthalpies by 0.06 eV per atom and volumes by 1.7% on average. Its competing phases and elements may have used any of our builds. Put on one zero, their energies agreed within 0.13 meV per atom in nine of ten, but about one magnetic run in fifty ended in another state."}}, "run_times": {"relaxation_and_ground_state": ["The learned potential PET-MAD, first guess at the structure, which DFT may not use (9 atoms): 15 s on 4 vCPUs (AMD EPYC).", "r²SCAN+rVV10 single point, 4 runs (9 atoms, spin-polarised): from 24 s (5×5×5 k-mesh, light settings) to 38 s (3×3×3 k-mesh) on 4 vCPUs (Intel Xeon), summing to 2.0 min.", "r²SCAN+rVV10 single point, 2 runs (spin-polarised): 13 s (18 atoms, 64 k-points, light settings) and 29 s (9 atoms, 7×7×7 k-mesh) on 16 vCPUs (Intel Xeon).", "r²SCAN+rVV10 relaxation (9 atoms, 5×5×5 k-mesh, spin-polarised, 5 steps): 84 s on 16 vCPUs (Intel Xeon).", "r²SCAN+rVV10 single point, 4 runs (9 atoms, light settings): from 8 s (5×5×5 k-mesh) to 24 s (5×5×5 k-mesh, spin-polarised) on 4 vCPUs (Intel Xeon), summing to 59 s.", "r²SCAN+rVV10 single point, 10 runs (spin-polarised): from 6 s (18 atoms, 64 k-points, light settings) to 29 s (18 atoms, 72 k-points) on 16 vCPUs, summing to 2.2 min.", "r²SCAN+rVV10 relaxation, 4 runs (spin-polarised): from 16 s (9 atoms, 5×5×5 k-mesh, 2 steps) to 28 s (18 atoms, 32 k-points, 6 steps) on 16 vCPUs (Intel Xeon), summing to 86 s.", "r²SCAN+rVV10 single point with band energies, 2 runs (9 atoms, 5×5×5 k-mesh, spin-polarised): 5 s (bands at 8 k-points) and 12 s (bands at 92 k-points) on 16 vCPUs.", "Together these used 1.8 vCPU-hours."]}}